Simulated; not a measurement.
{"step": "cyclo[C(CHC)CCHCHCH]* → cyclo[C(CHC)CCCHCH]* + H*", "face": "Rh(211)", "about": "Part of a network of reactions for the thermal atomic layer deposition of Rh on itself. The slab was cut from the crystal at rev-vdW-DF2's lattice (a = 3.811 Å), and is 8.4 Å thick, with its lowest 50% of atoms held. It has (111) terraces three atoms wide, between (100) steps. In rev-vdW-DF2's tests of this slab with Cl, CO and an adatom, a finer k-mesh than the energies' moved an energy of adsorption by up to 0.02 eV (1.3%), a wider cell (where the site was the same) by 0.006 eV (0.4%), and more held layers by 0.03 eV (1.7%), where the percentages are of those energies' mean size. The clean slab has no moment in rev-vdW-DF2, but r²SCAN+rVV10 has a magnetic state that is 2 meV an atom lower, which isn't used.", "method": "Plane-wave PAW DFT in our DFT code. rev-vdW-DF2 made the structures and vibrations, from starts that learned potentials proposed, and r²SCAN+rVV10, optB88-vdW and RPBE are single points on those structures. optB88-vdW is close kin to rev-vdW-DF2, so their agreement shows little, and RPBE has no dispersion, so it binds large fragments too weakly. A star marks what is adsorbed. Each fragment is alone in its cell on a clean face, where a film that grows is crowded and rough. Energies are electronic, with no zero-point energy unless they say so. The slab is Rh72, with its lowest 36 atoms held, in a cell of 1.07 nm² by 25 Å, with a dipole correction. Its k-mesh is 2×2 shifted for structures and 3×3 for energies, which are extrapolated from a Gaussian smearing of 0.2 eV. Each energy had a search for lower electronic states. rev-vdW-DF2's also tested for a magnet, and the other methods have spin only where it found one. Wavenumbers are with the slab held still, so by the reduced mass the stretch of a bond to one of its atoms is too low, by up to about half where that atom is much the lighter. Reactants and products are each at their lowest found, and apart, from runs that aren't among those timed here. Atoms count as bonded within 1.22 times the sum of their covalent radii plus 0.1 Å, and hollows of different stacking aren't told apart.", "search": "The learned potential PET-MAD began 18 scans and 40 guesses with the bonds half made, and refined the lowest, which it also tried at 24 other places. Another learned potential climbed from 32 copies of the lowest tops. DFT tried 2 of the lowest paths, and a lower one may exist. Moves between sites and conformers are taken to be faster than the step. One calculator jumped between all these structures, which is the likely cause of any warning on its trajectory's energy.", "known_errors": ["Against 15 barriers of small molecules on Ru, Rh, Ir and NiAl, derived from measurements (three are those of functionals that match molecular beams, one of them RPBE), the mean absolute error was 0.41 eV (46% of the mean size) in rev-vdW-DF2, 0.50 (55%) in r²SCAN+rVV10, 0.35 (39%) in optB88-vdW and 0.16 (18%) in RPBE. On average rev-vdW-DF2 put the 7 from the gas 0.56 eV (77%) too low, the 5 splittings on the surface 0.29 eV (31%) too low and the 3 recombinations 0.28 eV (22%) too high. In rev-vdW-DF2, 29 differences between them of over 0.2 eV (0.87 on average) were 58% off, and 86% had the right sign. So rev-vdW-DF2 missed our pass mark (0.2 eV and 25%, with differences under 50% off and 85% right in sign). RPBE met it. Trends between faces are barely tested. No measured case had a halogen, a precursor or a large ligand, or was on Mo or a silicide.", "A random 162 steps were searched again on PET-MAD alone, about three times as hard and from another seed. In rev-vdW-DF2 its top was over 0.1 eV lower (about 14% of a typical barrier) in 24, and that much higher in 11. Only 10 of the lower ones were converged saddles that lead to the products, and those were at most 0.5 eV lower.", "As a test of the program alone, VASP made r²SCAN+rVV10 single points on the same structures for 1099 steps of smaller fragments without spin. Its barriers differed from our DFT code's by a mean 0.004 eV (0.6% of their mean size), and by at most 0.03."], "outcome": "The top is a saddle that was converged on DFT's forces, with a negative curvature along its mode. DFT relaxations from its two sides gave the structures before and after it. Those could stop at 0.05 eV/Å, so either may be a shelf and no true minimum.", "top_above_the_reactants_eV": {"rev-vdW-DF2": 0.68, "r²SCAN+rVV10": 0.73, "optB88-vdW": 0.75, "RPBE": 0.73, "range": "0.07 eV, 10% of their mean size (0.07 eV without RPBE)"}, "reaction_energy_eV": {"rev-vdW-DF2": 0.11, "r²SCAN+rVV10": 0.11, "optB88-vdW": 0.16, "RPBE": 0.15, "range": "0.05 eV, 38% of their mean size (0.05 eV without RPBE)", "signs": "agree"}, "rates": {"about": "By transition-state theory, at kT/h over the highest in free energy of the top and the two sides, with no tunnelling, diffusion or count of equivalent paths. Where two fragments meet, a constant is per site, and is to be multiplied by both coverages. The adsorbate's atoms vibrate harmonically on a rigid slab, with imaginary modes and those under 50 cm⁻¹ raised to that, which understates the entropy of what is loosely bound.", "°C": [200, 300, 400], "forward": {"rev-vdW-DF2_zero_point_change_to_the_top_eV": -0.16, "rev-vdW-DF2_prefactor_over_the_top_at_300_°C_per_s": "8.0e+12", "log10_rate_constant_per_s": {"rev-vdW-DF2": [7.3, 8.3, 9.1], "r²SCAN+rVV10": [6.8, 7.9, 8.7], "optB88-vdW": [6.5, 7.7, 8.5], "RPBE": [6.7, 7.9, 8.7], "range": [0.8, 0.6, 0.6], "range_without_RPBE": [0.8, 0.6, 0.6]}}, "backward": {"rev-vdW-DF2_zero_point_change_to_the_top_eV": -0.02, "rev-vdW-DF2_prefactor_over_the_top_at_300_°C_per_s": "7.4e+12", "log10_rate_constant_per_s": {"rev-vdW-DF2": [6.9, 8.0, 8.8], "r²SCAN+rVV10": [6.4, 7.6, 8.4], "optB88-vdW": [6.7, 7.8, 8.6], "RPBE": [6.8, 7.9, 8.6], "range": [0.5, 0.4, 0.4], "range_without_RPBE": [0.5, 0.4, 0.4]}}}, "in_rev-vdW-DF2": {"apart": {"cyclo[C(CHC)CCHCHCH]*": "C to 3 Rh; C to 1 Rh (×4); C to 2 Rh (×2)", "cyclo[C(CHC)CCCHCH]*": "C to 3 Rh; C to 1 Rh (×4); C to 2 Rh (×2)", "H*": "H to 2 Rh"}, "along_the_path": {"before": {"eV_against_the_top_on_the_structures_mesh": -0.68, "parting_C6–H7_Å": 1.1, "bonded": "C to 3 Rh; C to 1 Rh (×4); C to 2 Rh (×2)"}, "top": {"eV_against_the_top_on_the_structures_mesh": 0.0, "parting_C6–H7_Å": 1.57, "bonded": "C to 3 Rh; C to 1 Rh (×4); C to 2 Rh (×2); H to 1 Rh"}, "after": {"eV_against_the_top_on_the_structures_mesh": -0.55, "parting_C6–H7_Å": 3.02, "bonded": "C to 3 Rh; C to 1 Rh (×4); C to 2 Rh (×2); H to 3 Rh"}}, "at_the_top": {"bonds_to_the_slab_Å": {"C1–Rh(s)": [2.0, 2.02, 2.03], "C2–Rh(s)": [2.16], "C4–Rh(s)": [2.3], "C5–Rh(s)": [1.96, 2.2], "C6–Rh(s)": [2.11, 2.15], "H7–Rh(s)": [1.63], "C8–Rh(s)": [2.2], "C10–Rh(s)": [2.25]}, "own_bonds_Å": {"C1–C2": 1.46, "C2–C4": 1.46, "C4–C5": 1.48, "C5–C6": 1.45, "C6–C8": 1.48, "C4–C10": 1.46, "C8–C10": 1.45}, "bader_charge_e": -0.8, "bader_charges_e": {"C1": -0.32, "C2": -0.07, "C4": -0.07, "C5": -0.2, "C6": -0.18, "C8": -0.08, "C10": -0.1}, "work_function_eV": {"clean": 5.15, "with_it": 4.52}, "d_band_centre_of_the_bonded_atoms_when_clean_eV": -1.8, "largest_move_of_a_slab_atom_Å": 0.31, "wavenumbers_cm-1": "794i 169 270 286 313 322 354 397 439 443 464 550 568 588 653 753 763 787 824 948 992 1000 1067 1115 1142 1204 1244 1270 1334 1837 3013 3077 3100", "structure_Å": "C1 0.00 0.00 0.13; C2 0.06 -0.98 1.21; H3 -0.52 -0.84 2.13; C4 1.22 -1.87 1.18; C5 2.44 -1.55 0.40; C6 3.46 -2.55 0.64; H7 4.88 -2.14 1.16; C8 2.86 -3.55 1.55; H9 3.44 -4.24 2.16; C10 1.52 -3.10 1.90; H11 0.95 -3.48 2.74; Rh(s) 0.72 -0.99 -1.49; Rh(s) -1.38 0.66 -1.20; Rh(s) 1.07 1.54 -0.58; Rh(s) -0.63 -2.68 0.08; Rh(s) 2.81 -2.75 -1.40; Rh(s) 3.18 -0.10 -0.69; Rh(s) 5.18 -1.99 -0.44; Rh(s) 1.47 -4.51 0.13"}}, "run_times": ["a search for a fragment's poses with the learned potential PET-MAD (83 atoms): 842 s on 16 vCPUs (Intel Xeon).", "a search for a step's saddles with the learned potential PET-MAD (83 atoms): 864 s on 16 vCPUs (AMD EPYC).", "rev-vdW-DF2 search for a saddle and its ends in our DFT code, with the learned potential PET-MAD choosing the steps (83 atoms): 1,358 s on 16 vCPUs (Intel Xeon).", "rev-vdW-DF2 relaxation of a slab in our DFT code (72 atoms): 34 s on 16 vCPUs (AMD EPYC).", "rev-vdW-DF2 single point on a slab in our DFT code, with a search for lower electronic states, 3 runs (72 to 83 atoms): 25 to 383 s each on 16 vCPUs (AMD EPYC).", "r²SCAN+rVV10 single point on a slab in our DFT code, with a search for lower electronic states, 2 runs (72 to 83 atoms): 122 to 171 s each on 16 vCPUs (AMD EPYC).", "optB88-vdW single point on a slab in our DFT code, with a search for lower electronic states, 2 runs (72 to 83 atoms): 38 to 120 s each on 16 vCPUs (AMD EPYC).", "RPBE single point on a slab in our DFT code, with a search for lower electronic states, 2 runs (72 to 83 atoms): 29 to 113 s each on 16 vCPUs (AMD EPYC, Intel Xeon).", "searches for saddles and their ends with a learned potential, and not DFT (83 atoms): 25 s on one shared H100.", "rev-vdW-DF2 force constants of an adsorbate by finite differences in our DFT code, 2 runs (83 atoms): 497 to 593 s each on 16 vCPUs (AMD EPYC)."]}